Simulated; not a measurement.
{"formula": "Mg3NiPd2", "space_group": "P4/mmm", "property": "optical response and colour of a metal", "method": {"name": "r²SCAN", "program": "dft", "known_error": "In our tests on 21 metals, its reflectance near 633 nm missed the measured one by 4 percentage points in the median, but by 19 to 28 in copper, TiN and AuAl₂, and in an earlier test by 38 in VN."}, "notes": ["The spectrum is that of independent particles, without local fields or spin–orbit coupling. The free electrons' damping isn't calculated, but taken as 0.1 eV. The transitions between bands are smeared by 0.1 eV, and their lifetimes, which would smooth peaks and dips, are left out.", "A reflectance is a flat surface's at normal incidence, and the colour is that of its mirror reflection in daylight. They and ε are means over polarisations. The film is free-standing and has that mean ε, and the sunlight is AM1.5G. The sphere is far smaller than the wavelength, and a value for a range is a mean over photon energy. The dip is the lowest clear local minimum from 390 to 750 nm, and its place is only rough.", "These are the figures of the magnetic order that is given, and can change much with that order. The plasma energy and colour can be far off if the moments are false.", "The lowest plasmon is taken as the first energy at which ε₁ rises through zero with an ε₂ under 2, or under 5 if that zero is sharp. The strongest peak of energy loss can lie far higher. Over 8 eV ε₁ often grazes zero, so the plasmon can be many eV wide, and another zero could have counted. Its energy hasn't been tested against measurement."], "caution": "The crystal's structure or ground state is in some doubt; see the notes after the results.", "structure": {"cell": {"a": 3.067, "c": 9.599}, "sites": [["Mg", "1a", 0, 0, 0], ["Mg", "2g", 0, 0, 0.3432], ["Ni", "1d", 0.5, 0.5, 0.5], ["Pd", "2h", 0.5, 0.5, 0.1718]], "relaxed_in": "r²SCAN", "starting_structure": "a calculated one from the Alexandria database"}, "values": {"unscreened_plasma_energy_of_free_electrons_eV": 6.44, "least_unscreened_plasma_energy_over_polarisations_eV": 5.98, "polarisation_of_plasmon_and_onset": "along c", "lowest_plasmon_eV": 12.49, "interband_onset_eV": null, "reflectance_percent": {"450 nm": 50, "550 nm": 57, "633 nm": 66, "650 nm": 67}, "permittivity_at_633_nm": {"ε1": -9.2, "ε2": 10}, "dip_in_reflectance": {"wavelength_nm": 460, "reflectance_percent": 50}, "interband_ε2": {"0.5 eV": 55, "0.75 eV": 24, "1 eV": 17, "1.25 eV": 15, "1.5 eV": 14, "2 eV": 9.6, "3 eV": 10, "5 eV": 3.7}, "plasmonic_quality_−ε1/ε2_at_633_nm": 0.89, "colour_CIELAB": {"L*": 81, "a*": 5, "b*": 7, "C*": 8}, "sunlight_absorbed_by_an_opaque_piece_percent": 30, "daylight_through_a_10_nm_film_percent": 38, "width_of_hyperbolic_range_eV": 0.0, "absorption_of_a_small_sphere_in_water_um2_per_um3": {"400 to 700 nm": 24, "700 to 1350 nm": 4.5}, "mean_interband_ε2_from_800_to_2500_nm": 21}, "ground_state": {"method": "r²SCAN", "program": "dft", "energy_above_hull_meV_per_atom": 31, "magnetic_order": "ferromagnetic", "kind_of_order_is_decided_in_this_method": false}, "notes_on_the_results": {"notes": ["The free electrons' plasma energy is 6.44 eV (6.0 across c and 7.3 along c). The plasmon is given for light polarised along c, where the crystal conducts best. That polarisation's ε₁ first rises through zero at 7.24 eV, but with an ε₂ of 2.3 that is too damped to count as a plasmon. With such a loss a zero counts only if its width is under a fifth of its energy, and this one's width is 6.13 eV. The lowest zero that is sharp, or has little loss, is the plasmon at 12.49 eV.", "For light polarised along c, the ε₂ of the transitions between bands is already over 1 at 0.3 eV, the lowest energy that is looked at, so no onset is given. A clear window, in which it stays under 1 just above the plasmon, is looked for only where the plasmon lies under 5 eV.", "At 633 nm, depending on the polarisation, it reflects 68% across c and 61% along c, a contrast of 7 points.", "The absorption of a small sphere of it in water has no strong, clear peak between 0.5 and 5 eV, but rises to 125 μm² per μm³ by 5 eV. The sphere's plasmon needs ε₁ near −3.5 and a small ε₂.", "From 7.16 eV to 7.23 eV, ε₁ is negative for one polarisation and positive for another. But to count as hyperbolic it has to be larger in size than ε₂ in both, and no such range is 0.05 eV wide. Within that stretch it comes nearest at 7.20 eV, where ε is 0.03 + 2.3i across c and −0.03 + 2.3i along c.", "The remaining notes are on the crystal's structure and ground state.", "The magnetic order is undecided, since the lowest states are too close to rank with confidence. DFT often gives a metal weak moments that the real one lacks, so this one's may not be real."]}, "run_times": {"this_property": ["r²SCAN single point with independent-particle optics (6 atoms, 972 k-points, 89 bands, k·p interpolation between the k-points, spin-polarised): 1.9 min on 4 vCPUs (AMD EPYC)."]}}